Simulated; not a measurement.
{"step": "CH3NC(CH3)NCH2O* → CH3NC(CH3)NCH2* + O*", "face": "Cu(111)", "about": "Part of a network of reactions for the thermal atomic layer deposition of Cu on itself. The slab was cut from the crystal at rev-vdW-DF2's lattice (a = 3.608 Å), and is 6.2 Å thick, with its lowest 50% of atoms held. In rev-vdW-DF2's tests of this slab with Cl, CO and an adatom, a finer k-mesh than the energies' moved an energy of adsorption by up to 0.02 eV (1.4%), a wider cell (where the site was the same) by 0.03 eV (2.2%), and more held layers by 0.04 eV (3.0%), where the percentages are of those energies' mean size.", "method": "Plane-wave PAW DFT in our DFT code. rev-vdW-DF2 made the structures and vibrations, from starts that learned potentials proposed, and r²SCAN+rVV10, optB88-vdW and RPBE are single points on those structures. optB88-vdW is close kin to rev-vdW-DF2, so their agreement shows little, and RPBE has no dispersion, so it binds large fragments too weakly. A star marks what is adsorbed. Each fragment is alone in its cell on a clean face, where a film that grows is crowded and rough. Energies are electronic, with no zero-point energy unless they say so. The slab is Cu64, with its lowest 32 atoms held, in a cell of 0.90 nm² by 25 Å, with a dipole correction. Its k-mesh is 2×2 shifted for structures and 4×4 shifted for energies, which are extrapolated from a Gaussian smearing of 0.2 eV. Each energy had a search for lower electronic states. rev-vdW-DF2's also tested for a magnet, and the other methods have spin only where it found one. Wavenumbers are with the slab held still, so by the reduced mass the stretch of a bond to one of its atoms is too low, by up to about half where that atom is much the lighter. Reactants and products are each at their lowest found, and apart, from runs that aren't among those timed here. Atoms count as bonded within 1.22 times the sum of their covalent radii plus 0.1 Å, and hollows of different stacking aren't told apart.", "search": "The learned potential PET-MAD began 18 scans and 40 guesses with the bonds half made, and refined the lowest, which it also tried at 24 other places. Another learned potential climbed from 32 copies of the lowest tops. DFT tried 3 of the lowest paths, and a lower one may exist. Moves between sites and conformers are taken to be faster than the step. One calculator jumped between all these structures, which is the likely cause of any warning on its trajectory's energy.", "known_errors": ["Against 15 barriers of small molecules on Ru, Rh, Ir and NiAl, derived from measurements (three are those of functionals that match molecular beams, one of them RPBE), the mean absolute error was 0.41 eV (46% of the mean size) in rev-vdW-DF2, 0.50 (55%) in r²SCAN+rVV10, 0.35 (39%) in optB88-vdW and 0.16 (18%) in RPBE. On average rev-vdW-DF2 put the 7 from the gas 0.56 eV (77%) too low, the 5 splittings on the surface 0.29 eV (31%) too low and the 3 recombinations 0.28 eV (22%) too high. In rev-vdW-DF2, 29 differences between them of over 0.2 eV (0.87 on average) were 58% off, and 86% had the right sign. So rev-vdW-DF2 missed our pass mark (0.2 eV and 25%, with differences under 50% off and 85% right in sign). RPBE met it. Trends between faces are barely tested. No measured case had a halogen, a precursor or a large ligand, or was on Mo or a silicide.", "A random 162 steps were searched again on PET-MAD alone, about three times as hard and from another seed. In rev-vdW-DF2 its top was over 0.1 eV lower (about 14% of a typical barrier) in 24, and that much higher in 11. Only 10 of the lower ones were converged saddles that lead to the products, and those were at most 0.5 eV lower.", "As a test of the program alone, VASP made r²SCAN+rVV10 single points on the same structures for 1099 steps of smaller fragments without spin. Its barriers differed from our DFT code's by a mean 0.004 eV (0.6% of their mean size), and by at most 0.03."], "outcome": "The top is a saddle that was converged on DFT's forces, with a negative curvature along its mode. DFT relaxations from its two sides gave the structures before and after it. Those could stop at 0.05 eV/Å, so either may be a shelf and no true minimum.", "top_above_the_reactants_eV": {"rev-vdW-DF2": 0.98, "r²SCAN+rVV10": 1.04, "optB88-vdW": 0.94, "RPBE": 1.05, "range": "0.11 eV, 11% of their mean size (0.10 eV without RPBE)"}, "reaction_energy_eV": {"rev-vdW-DF2": 0.73, "r²SCAN+rVV10": 0.62, "optB88-vdW": 0.75, "RPBE": 0.84, "range": "0.22 eV, 30% of their mean size (0.13 eV without RPBE)", "signs": "agree"}, "rates": {"about": "By transition-state theory, at kT/h over the highest in free energy of the top and the two sides, with no tunnelling, diffusion or count of equivalent paths. Where two fragments meet, a constant is per site, and is to be multiplied by both coverages. The adsorbate's atoms vibrate harmonically on a rigid slab, with imaginary modes and those under 50 cm⁻¹ raised to that, which understates the entropy of what is loosely bound.", "°C": [200, 300, 400], "forward": {"rev-vdW-DF2_zero_point_change_to_the_top_eV": -0.06, "rev-vdW-DF2_prefactor_over_the_top_at_300_°C_per_s": "4.4e+12", "log10_rate_constant_per_s": {"rev-vdW-DF2": [2.8, 4.5, 5.8], "r²SCAN+rVV10": [2.2, 4.0, 5.4], "optB88-vdW": [3.2, 4.9, 6.1], "RPBE": [2.1, 4.0, 5.3], "range": [1.1, 0.9, 0.8], "range_without_RPBE": [1.0, 0.9, 0.7]}}, "backward": {"rev-vdW-DF2_zero_point_change_to_the_top_eV": 0.02, "rev-vdW-DF2_prefactor_over_the_top_at_300_°C_per_s": "3.2e+12", "log10_rate_constant_per_s": {"rev-vdW-DF2": [9.6, 10.1, 10.5], "r²SCAN+rVV10": [7.8, 8.7, 9.3], "optB88-vdW": [10.2, 10.6, 10.9], "RPBE": [10.1, 10.6, 10.9], "range": [2.4, 1.9, 1.6], "range_without_RPBE": [2.4, 1.9, 1.6]}}}, "in_rev-vdW-DF2": {"apart": {"CH3NC(CH3)NCH2O*": "N to 1 Cu (×2); O to 2 Cu", "CH3NC(CH3)NCH2*": "C to 1 Cu; N to 2 Cu; N to 1 Cu", "O*": "O to 3 Cu"}, "along_the_path": {"before": {"eV_against_the_top_on_the_structures_mesh": -0.98, "parting_C12–O15_Å": 1.4, "bonded": "N to 1 Cu (×2); O to 2 Cu"}, "top": {"eV_against_the_top_on_the_structures_mesh": 0.0, "parting_C12–O15_Å": 2.3, "bonded": "N to 1 Cu (×2); O to 3 Cu"}, "after": {"eV_against_the_top_on_the_structures_mesh": -0.03, "parting_C12–O15_Å": 2.77, "bonded": "N to 1 Cu (×2); O to 3 Cu"}}, "at_the_top": {"bonds_to_the_slab_Å": {"N5–Cu(s)": [2.05], "N11–Cu(s)": [2.04], "O15–Cu(s)": [1.92, 1.95, 1.96]}, "own_bonds_Å": {"C1–N5": 1.46, "N5–C6": 1.31, "C6–C7": 1.5, "C6–N11": 1.39, "N11–C12": 1.31}, "bader_charge_e": -1.01, "bader_charges_e": {"C1": 0.31, "N5": -1.1, "C6": 0.98, "C7": 0.01, "N11": -1.17, "C12": 0.64, "O15": -0.97}, "work_function_eV": {"clean": 5.02, "with_it": 3.45}, "d_band_centre_of_the_bonded_atoms_when_clean_eV": -2.44, "largest_move_of_a_slab_atom_Å": 0.18, "wavenumbers_cm-1": "92i 40 76 98 143 164 177 195 217 278 329 339 357 390 413 511 538 580 687 790 940 957 1004 1048 1068 1105 1143 1260 1350 1367 1390 1408 1423 1436 1453 1501 1550 2901 2947 2965 2990 3003 3018 3069 3124", "structure_Å": "C1 0.00 0.00 2.88; H2 0.90 -0.46 2.44; H3 -0.82 -0.73 2.78; H4 0.19 0.18 3.95; N5 -0.29 1.24 2.16; C6 -1.06 2.13 2.72; C7 -1.83 1.89 3.99; H8 -1.39 2.42 4.84; H9 -1.88 0.82 4.23; H10 -2.86 2.25 3.86; N11 -1.14 3.38 2.10; C12 -1.75 4.38 2.68; H13 -2.32 4.28 3.60; H14 -1.53 5.39 2.33; O15 -3.47 4.85 1.22; Cu(s) 0.26 1.24 0.18; Cu(s) -0.93 3.47 0.07; Cu(s) -3.59 3.35 0.03; Cu(s) -4.87 5.68 0.13; Cu(s) -2.25 5.72 -0.02"}}, "run_times": ["a search for a fragment's poses with the learned potential PET-MAD (79 atoms): 834 s on 16 vCPUs (AMD EPYC).", "a search for a step's saddles with the learned potential PET-MAD (79 atoms): 2,116 s on 16 vCPUs (Intel Xeon).", "rev-vdW-DF2 search for a saddle and its ends in our DFT code, with the learned potential PET-MAD choosing the steps (79 atoms): 706 s on 16 vCPUs (AMD EPYC).", "rev-vdW-DF2 relaxation of a slab in our DFT code (64 atoms): 33 s on 16 vCPUs (AMD EPYC).", "rev-vdW-DF2 single point on a slab in our DFT code, with a search for lower electronic states, 3 runs (64 to 79 atoms): 22 to 413 s each on 16 vCPUs (AMD EPYC).", "r²SCAN+rVV10 single point on a slab in our DFT code, with a search for lower electronic states, 2 runs (64 to 79 atoms): 210 to 256 s each on 16 vCPUs (AMD EPYC, Intel Xeon).", "optB88-vdW single point on a slab in our DFT code, with a search for lower electronic states, 2 runs (64 to 79 atoms): 73 to 117 s each on 16 vCPUs (AMD EPYC, Intel Xeon).", "RPBE single point on a slab in our DFT code, with a search for lower electronic states, 2 runs (64 to 79 atoms): 50 to 88 s each on 16 vCPUs (AMD EPYC).", "searches for saddles and their ends with a learned potential, and not DFT (79 atoms): 24 s on one shared H100.", "rev-vdW-DF2 force constants of an adsorbate by finite differences in our DFT code, 3 runs (79 atoms): 470 to 1,231 s each on 16 vCPUs (AMD EPYC, Intel Xeon)."]}